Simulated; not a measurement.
{"title": "A matched pair for the selective deposition of HfO₂: HfI₄, with AcOH as the inhibitor, on Cu(111) and on HfO₂", "precursor": "HfI₄ [hafnium tetraiodide]", "inhibitor": "AcOH [acetic acid]", "co-reactant": "H₂O [water]", "series": ["Selective deposition: each precursor, after AcOH [acetic acid], on two surfaces. The first is bare Cu(111), and the second is amorphous HfO₂ with 6.7 OH per nm²", "Selective deposition: HfI₄ [hafnium tetraiodide], after each inhibitor, on two surfaces. The first is bare Cu(111), and the second is amorphous HfO₂ with 6.7 OH per nm²"], "method": "Plane-wave PAW DFT, on periodic slabs. Learned potentials quenched any glass and proposed the poses and paths, and r²SCAN+rVV10 refined the lowest, so it gives the structures, bond lengths and charges. The other functionals' energies are single points on those structures, with hybrids only where the slab has a gap. A lower pose or path may exist, and only a few sorts of first reaction were searched. On a layer those were up to three sorts at what is left of the surface, and one attack on the inhibitor.", "known_errors": "Such calculations failed our test of whether they predict a measured selectivity. A kinetic rule, which we fixed beforehand, turned their energies into a call of growth on one surface, on the other, or with no selectivity. It was right for 22 of 50 published cases (44%), where always saying “no selectivity” is right for 25. Of the 25 selective cases it got 6 and had 3 backwards, and it called 9 of the other 25 selective. Where all the functionals agreed it was right for 19 of 38. On 24 further cases it got 11, as does that same guess. This tests the slabs, the energies and that rule together, and says nothing of any one energy's accuracy. The simpler comparisons of rates that are given here weren't tested themselves, and neither they nor the methods' agreement should be read as a forecast of whether or where a film grows. Each surface is one small, ideal patch, which is taken to stay as it is. A rate is that of the most reactive site that was found, however scarce, so a face with few such sites can seem as reactive as one with many. Steps, grain boundaries, dirt, later reactions, the precursor's decomposition in the gas and the growth of nuclei are left out, so a ratio of first steps' rates isn't a film's selectivity. This method's transition states missed our check against measurements: r²SCAN+rVV10 put 18 of 19, mostly of small molecules on silicon and metals, lower against the gas than experiments do, and was off by 0.38 eV on average (76% of their mean size, or 3.7 decades in a rate at 250 °C), and rev-vdW-DF2 by 0.30 eV (59%). A second check judged r²SCAN+rVV10's mean errors by pass marks that we fixed beforehand. Its measurements are mostly of small molecules, and its desorptions mostly of weakly bound ones, near 200 K. The 55 free-energy barriers to desorption from metals were 22% off, mostly too high, which passes, but is no better than guessing one value for all (rev-vdW-DF2 was 30% off, mostly too low, and misses). Without Au and Ag r²SCAN+rVV10's error is 32%, which would miss. The 31 on bare oxides and graphite were 18% off, which passes (rev-vdW-DF2 was 29% off, and misses). The 20 prefactors of desorption were 1.5 decades off, mostly too high, which only just passes, but is no better than guessing one value for all. The 16 free-energy barriers to a first reaction on metals were 26% off, mostly too low, which misses (rev-vdW-DF2 was 26% off, mostly too low, and misses). The 14 free-energy barriers to a layer's decomposition on metals were 51% off, mostly too high, which misses, and is no better than guessing one value for all (rev-vdW-DF2 was 50% off, and misses). The worst was four times too high, in a perfect layer that left its fragments no free site, and 3 more layers gave no value. The 10 chances that a precursor reacts at a collision were 4.2 decades off, too high in 8, which misses, and is no better than guessing one value for all (rev-vdW-DF2 was 4.0 decades off, too high in 8, and misses). About half of those references are our estimates from the dose that saturates a face, whereas the calculation is for its best site. The 12 chances that H₂ or CH₄ reacts at a collision with a metal were 1.6 decades off, too high in 12, which passes (rev-vdW-DF2 was 1.0 decades off, too high in 10, and passes). The 43 full layers' densities were 27% off, which misses. On metals the outcome was right for 42 of 43 molecules that react on heating, and 18 of 27 that leave whole, which misses. Another 5 of its slowest cases hadn't ended. No rate was checked for a precursor of Mo, Ru or Hf, on a native oxide, or for any precursor on a layer.", "definitions": "Energies are electronic ones, in eV, with no zero-point term. A binding energy, a top and a reaction energy count from the surface and the molecule apart, and are negative where they lie lower. A reaction's top is its highest saddle, or what stands in for one, and its products may lie higher still. Its barrier is that top above the whole molecule's bound state, as it's given. No barrier was searched between that state and the gas or a path's start, so the desorption barrier is taken as the binding's size. A reaction's values are those of the site where its path was followed, and its product may lie lower at another. A table of the fastest reaction's rates takes each method's own fastest at each temperature. But on a layer each reaction's way in from the gas was followed too, and gives the top where it's the harder step. A layer's loss counts from the intact layer, with any co-reactant apart. It's that of one of the better-held molecules, so a weaker one may go sooner, and the last ones later. A method that has no value for it is given r²SCAN+rVV10's in the fates. Those and the uptakes are a freshly dosed layer's, before any co-reactant. A star marks what is bound to the surface, and ·H a molecule or ligand that has taken up a hydrogen.", "rates": {"about": "Rates are by transition-state theory, from each named method's energies on r²SCAN+rVV10's structures, with a value for each temperature. The spread is the range of the methods' logarithms. rev-vdW-DF2 and optB88-vdW are close kin, so their agreement shows little. Gases are ideal, with their translation, rigid rotation, symmetry number and spin. Calculated vibrations are r²SCAN+rVV10's harmonic ones, of the whole molecule and of the surface's light atoms that it engages. A small imaginary one counts as real, and any under 50 cm⁻¹ is raised to that. Vibrations from the clean face are r²SCAN+rVV10's harmonic ones for the same sort of state without the inhibitor, so they leave out any entropy that crowding takes. Estimated vibrations come from a rule of ours, which turns a gas's rigid motions into soft vibrations and is fitted to calculated ones, so their prefactors are only typical ones. On 919 calculated states, most of them outside that fit, it misses the free energy's thermal part by 12% on average (about 13-fold in a rate at 280 °C), and by far more with bulky ligands, so it's shifted to match a like calculated state where there is one. Every site is taken to cover 0.2 nm², to match the calculated one, to ignore its neighbours and to trap each molecule that strikes it while it's empty. Desorption follows from that by detailed balance. “At once” marks a constant over kT/h, about 10¹³ s⁻¹, where this theory fails and no spread is given. A reaction's rate is how fast an unreacted site is converted for good, if that were its only reaction. A product can fall back until its by-product leaves, or until a further step uses it up, which is assumed to take a second. Only the time that a site spends unreacted is counted, so a rate can exceed that step's. A reaction with no barrier, whose product lies below the bound molecule, is taken straight from the gas, with no wait as that molecule, so its rate is an upper limit. A layer's group that leaves as a molecule counts as lost only once it's in the gas. An H atom that splits off an arriving molecule on a metal is assumed not to return. The rate includes the wait for a molecule, so it can't exceed the collisions, and methods that all reach that limit may still differ on the barrier. Tunnelling, other conformers and a weakly bound molecule's free gliding are left out, so the spread isn't the whole error. These are single steps on an ideal face, and not rates of growth.", "celsius": [150, 250, 350], "pressures_Pa": {"precursor": 10, "inhibitor": 100, "co-reactant": 100}}, "surfaces": {"Cu(111)": {"is": "bare Cu(111)", "work_function_eV": {"r²SCAN+rVV10": 4.93}}, "HfO₂": {"is": "amorphous HfO₂ with 6.7 OH per nm²", "note": "This is one patch of 1.2 nm² of one glass, whose sites differ from each other and from other patches'.", "slab's_band_edges_from_the_vacuum_eV": {"r²SCAN+rVV10": {"highest_filled": -5.69, "lowest_empty": -1.4}, "HSE06-D3(BJ)": {"highest_filled": -6.39, "lowest_empty": -1.07}}}}, "precursor_on_the_clean_surfaces": {"Cu(111)": {"cell": "0.88 nm², 64 atoms before the gas, 4×4 k-points and 510 eV", "whole_molecule": {"held_by": "7 bonds between its Hf and the face's Cu and 8 bonds between its I and the face's Cu", "shortest_distances_Å": {"its Hf to the face's Cu": 2.39, "its I to the face's Cu": 2.74}, "its_most_stretched_bond": "Hf–I, by 10%", "bader_charge_of_the_bound_molecule_e": -0.05, "binding_energy_eV": {"r²SCAN+rVV10": -2.83, "rev-vdW-DF2": -2.14, "optB88-vdW": -2.1, "spread": "0.73 eV (26%)"}, "vibrations": "calculated", "desorption": {"log10_prefactor_per_second_at_250_C": 17.4, "log10_rate_constant_per_second": {"r²SCAN+rVV10": [-15.0, -8.8, -4.6], "rev-vdW-DF2": [-6.8, -2.1, 1.0], "optB88-vdW": [-6.3, -1.8, 1.3], "spread": [8.7, 7.0, 5.9]}}}, "fastest_reaction_by_r²SCAN+rVV10_at_250_C": {"equation": "HfI₄ → HfI₃* + I*", "doubts": ["Some of these results are doubtful; see the notes after them."], "sort": "scission of its Hf–I bond", "lengths_at_its_top_Å": {"Hf–I, parting": 3.89}, "bader_charge_of_the_gas's_atoms_at_its_end_e": 0.03, "reaction_energy_eV": {"r²SCAN+rVV10": -2.74, "rev-vdW-DF2": -2.12, "optB88-vdW": -2.14, "spread": "0.62 eV (23%)"}, "vibrations": "calculated", "log10_prefactor_per_second_at_250_C": 12.3, "notes_on_the_results": {"doubts": ["By r²SCAN+rVV10 at 250 °C its product mostly falls back, so its rate rests on the assumed further step, and would be higher if that is quicker, as when its parts move apart on the metal or one of them desorbs."]}}}, "HfO₂": {"cell": "1.19 nm², 105 atoms before the gas, 1×1 k-points and 540 eV", "whole_molecule": {"held_by": "2 bonds between its Hf and the face's O, 1 bond between its I and the face's Hf and 1 hydrogen bond between its I and the face's H", "shortest_distances_Å": {"its Hf to the face's O": 2.12, "its I to the face's Hf": 3.34, "its I to the face's H": 2.65}, "its_most_stretched_bond": "Hf–I, by 9%", "bader_charge_of_the_bound_molecule_e": -0.06, "binding_energy_eV": {"r²SCAN+rVV10": -2.93, "rev-vdW-DF2": -2.4, "optB88-vdW": -2.66, "HSE06-D3(BJ)": -3.43, "ωB97M-V": -3.24, "spread": "1.03 eV (35%)"}, "vibrations": "calculated", "desorption": {"log10_prefactor_per_second_at_250_C": 18.2, "log10_rate_constant_per_second": {"r²SCAN+rVV10": [-15.3, -8.9, -4.6], "rev-vdW-DF2": [-9.0, -3.8, -0.3], "optB88-vdW": [-12.1, -6.3, -2.4], "HSE06-D3(BJ)": [-21.3, -13.7, -8.6], "ωB97M-V": [-19.0, -11.9, -7.1], "spread": [12.3, 9.9, 8.3]}}}, "fastest_reaction_by_r²SCAN+rVV10_at_250_C": {"equation": "O–H* + HfI₄ → O–HfI₃* + HI", "sort": "exchange of its I with the face's O–H", "lengths_at_its_top_Å": {"O–H, parting": 1.58, "H–I, forming": 1.71, "Hf–O, forming": 1.9}, "reaction_energy_with_the_by_product_in_the_gas_eV": {"r²SCAN+rVV10": -1.89, "rev-vdW-DF2": -1.6, "optB88-vdW": -1.78, "HSE06-D3(BJ)": -2.25, "ωB97M-V": -2.11, "spread": "0.65 eV (34%)"}, "desorption_barrier_of_the_by_product_eV": {"r²SCAN+rVV10": 0.52, "rev-vdW-DF2": 0.42, "optB88-vdW": 0.55, "HSE06-D3(BJ)": 0.69, "ωB97M-V": 0.59, "spread": "0.27 eV (52%)"}, "vibrations": "calculated and estimated", "log10_prefactor_per_second_at_250_C": 12.4}, "other_reactions": [{"equation": "HfI₄ → HfI₃* + I*", "r²SCAN+rVV10": {"reaction_energy_eV": -2.54}, "notes_on_the_results": {"doubts": ["At 250 °C its product mostly falls back."]}}]}}, "inhibitor_on_the_clean_surfaces": {"Cu(111)": {"cell": "0.88 nm², 64 atoms before the gas, 4×4 k-points and 540 eV", "whole_molecule": {"held_by": "1 bond between its O and the face's Cu", "shortest_distances_Å": {"its O to the face's Cu": 2.08}, "bader_charge_of_the_bound_molecule_e": -0.03, "binding_energy_eV": {"r²SCAN+rVV10": -0.67, "rev-vdW-DF2": -0.47, "optB88-vdW": -0.52, "spread": "0.20 eV (30%)"}, "vibrations": "calculated", "desorption": {"log10_prefactor_per_second_at_250_C": 16.1, "log10_rate_constant_per_second": {"r²SCAN+rVV10": [9.0, 10.4, 11.3], "rev-vdW-DF2": [11.4, 12.3, 12.9], "optB88-vdW": [10.8, 11.8, 12.5], "spread": [2.4, 1.9, 1.6]}}}, "fastest_reaction_by_r²SCAN+rVV10_at_250_C": {"equation": "AcOH → OAc* + H*, by O–H scission", "doubts": ["Some of these results are doubtful; see the notes after them."], "sort": "scission of its O–H bond", "lengths_at_its_top_Å": {"O–H, parting": 1.51}, "bader_charge_of_the_gas's_atoms_at_its_end_e": -0.95, "reaction_energy_eV": {"r²SCAN+rVV10": -1.16, "rev-vdW-DF2": -0.72, "optB88-vdW": -0.79, "spread": "0.44 eV (38%)"}, "vibrations": "calculated", "log10_prefactor_per_second_at_250_C": 13.1, "notes_on_the_results": {"doubts": ["By r²SCAN+rVV10 at 250 °C its H could return within a second, so its rate holds only if that H is carried off."]}}, "other_reactions": [{"equation": "AcOH → C₂H₃O₂* + H*, by C–H scission", "r²SCAN+rVV10": {"reaction_energy_eV": -0.23}}]}, "HfO₂": {"cell": "1.19 nm², 105 atoms before the gas, 1×1 k-points and 540 eV", "whole_molecule": {"held_by": "1 bond between its O and the face's Hf and 1 hydrogen bond between its H and the face's O", "shortest_distances_Å": {"its O to the face's Hf": 2.34, "its H to the face's O": 1.51}, "its_most_stretched_bond": "O–H, by 7%", "bader_charge_of_the_bound_molecule_e": -0.03, "binding_energy_eV": {"r²SCAN+rVV10": -1.33, "rev-vdW-DF2": -1.14, "optB88-vdW": -1.29, "HSE06-D3(BJ)": -1.31, "ωB97M-V": -1.31, "spread": "0.19 eV (14%)"}, "vibrations": "calculated", "desorption": {"log10_prefactor_per_second_at_250_C": 17.5, "log10_rate_constant_per_second": {"r²SCAN+rVV10": [2.5, 7.3], "rev-vdW-DF2": [4.8, 7.2, 8.9], "optB88-vdW": [3.0, 5.8, 7.7], "HSE06-D3(BJ)": [2.8, 5.6, 7.5], "ωB97M-V": [2.7, 5.6, 7.5]}}}, "fastest_reaction_by_r²SCAN+rVV10_at_250_C": {"equation": "OH* + AcOH → OAc* + H₂O", "sort": "condensation of its O–H with the face's O–H group", "lengths_at_its_top_Å": {"O–H, parting": 1.2, "H–O, forming": 1.23, "Hf–O, forming": 2.49}, "reaction_energy_with_the_by_product_in_the_gas_eV": {"r²SCAN+rVV10": -0.66, "rev-vdW-DF2": -0.55, "optB88-vdW": -0.63, "HSE06-D3(BJ)": -0.63, "ωB97M-V": -0.67, "spread": "0.12 eV (18%)"}, "desorption_barrier_of_the_by_product_eV": {"r²SCAN+rVV10": 0.53, "rev-vdW-DF2": 0.41, "optB88-vdW": 0.46, "HSE06-D3(BJ)": 0.51, "ωB97M-V": 0.46, "spread": "0.12 eV (23%)"}, "vibrations": "calculated and estimated", "log10_prefactor_per_second_at_250_C": 13.1}, "other_reactions": [{"equation": "AcOH → OAc* + H*, by O–H scission", "r²SCAN+rVV10": {"reaction_energy_eV": -1.57}, "notes_on_the_results": {"doubts": ["No barrier was found.", "At 250 °C its product mostly falls back."]}}]}}, "inhibitor_layers": {"Cu(111)": {"form": "a layer of C₂H₃O₂ from AcOH, held by O–Cu bonds (AcOH → C₂H₃O₂* + ½ H₂)", "molecules_in_the_cell": 10, "molecules_per_nm2": 6.7, "height_Å": 4.5, "bonds_to_the_face": {"O–Cu": {"for_each_molecule": 2.2, "mean_Å": 2.01}}, "share_of_the_face_hidden_from_above": 0.97, "widest_opening_from_above_Å": 0.6, "widest_opening_with_one_missing_Å": 2.1, "energy_of_adding_the_first_eV": {"r²SCAN+rVV10": -0.81, "rev-vdW-DF2": -0.52, "optB88-vdW": -0.62, "spread": "0.29 eV (36%)"}, "loss_by_heat": {"equation": "C₂H₃O₂* → C₂H₃O* + O*", "doubts": ["An acid's layer on a metal may also decompose by C–H scission, which wasn't searched, and so may go far sooner than this.", "Some of these results are doubtful; see the notes after them."], "reaction_energy_eV": {"r²SCAN+rVV10": 2.23, "rev-vdW-DF2": 2.28, "optB88-vdW": 2.32, "spread": "0.09 eV (4%)"}, "vibrations": "calculated and estimated", "log10_rate_of_crossing_its_top_per_molecule_per_second": {"r²SCAN+rVV10": [-14.0, -8.8, -5.3], "rev-vdW-DF2": [-14.0, -8.8, -5.3], "optB88-vdW": [-14.5, -9.2, -5.6], "spread": [0.5, 0.4, 0.3]}, "notes_on_the_results": {"doubts": ["By r²SCAN+rVV10 at 250 °C its product mostly falls back, so its rate of crossing is an upper limit on its decomposing by this path.", "In C₂H₃O₂* → C₂H₃O* + O* nothing was followed to the gas. Its products lie where the path ended, which may be far above their lowest places. So the molecule may decompose nearly as fast as it crosses that top.", "At the top of C₂H₃O₂* → CH₃* + CO₂ one of the face's Cu atoms is pulled 3.0 Å out of it. The top's energy includes that, so it isn't the reaction's on a flat face."]}}, "loss_by_H₂O": {"equation": "C₂H₃O₂* + H₂O → AcOH + OH*", "doubts": ["Some of these results are doubtful; see the notes after them."], "reaction_energy_with_the_by_product_in_the_gas_eV": {"r²SCAN+rVV10": 0.68, "rev-vdW-DF2": 0.58, "optB88-vdW": 0.72, "spread": "0.14 eV (21%)"}, "vibrations": "calculated", "log10_rate_per_molecule_per_second": {"r²SCAN+rVV10": [-0.4, 0.9, 1.3], "rev-vdW-DF2": [-1.0, -0.6, -0.3], "optB88-vdW": [-1.1, -0.4, -0.1], "spread": [0.7, 1.5, 1.6]}, "notes_on_the_results": {"doubts": ["This is of H₂O's binding. The face has rearranged under the bound molecule, in that 2 of its Cu–O bonds parted. The binding includes that, and no barrier to it was searched for."]}}}, "HfO₂": {"height_Å": 2.2, "bonds_to_the_face": {"C–Hf": {"for_each_molecule": 0.2, "mean_Å": 2.74}, "O–Hf": {"for_each_molecule": 2.4, "mean_Å": 2.26}}, "share_of_the_face_hidden_from_above": 0.95, "widest_opening_with_one_missing_Å": 1.4, "energy_of_adding_the_first_eV": {"r²SCAN+rVV10": -0.66, "rev-vdW-DF2": -0.55, "optB88-vdW": -0.63, "HSE06-D3(BJ)": -0.63, "ωB97M-V": -0.67, "spread": "0.12 eV (18%)"}, "loss_by_H₂O": {"equation": "C₂H₃O₂* + H₂O → AcOH + OH*", "doubts": ["Where a top has no imaginary vibration, its softest one is taken as the reaction's.", "Some of these results are doubtful; see the notes after them."], "reaction_energy_with_the_by_product_in_the_gas_eV": {"r²SCAN+rVV10": 0.88, "rev-vdW-DF2": 0.72, "optB88-vdW": 0.86, "ωB97M-V": 0.97}, "vibrations": "calculated", "log10_rate_per_molecule_per_second": {"r²SCAN+rVV10": [-5.6, -4.2, -3.2], "rev-vdW-DF2": [-6.4, -4.9, -3.8], "optB88-vdW": [-5.7, -4.3, -3.3], "HSE06-D3(BJ)": [-6.5, -5.0, -3.9], "ωB97M-V": [-6.0, -4.5, -3.5], "spread": [0.9, 0.7]}, "notes_on_the_results": {"doubts": ["Another proposed path, which might be lower, came to nothing in DFT.", "Its top has no imaginary vibration among the atoms that were moved, so it's very flat, or needs more of the face to move.", "The layer is crowded, in that its weakest molecule gains 0.8 eV less than a lone one in r²SCAN+rVV10. Any one molecule's loss can relieve that, so a fast loss may only thin the layer."]}}, "notes_on_the_results": {"doubts": ["At 200 °C, with the inhibitor at 100 Pa and what it gives off at 0.1 Pa, this layer's free energy is about 0.3 eV a cell above that of a layer of 7 molecules, by r²SCAN+rVV10 and a lone molecule's thermal terms. So it would fill only with more of the inhibitor, or less of that gas."]}}}, "precursor_on_a_full_layer": {"Cu(111)": {"cell": "1.48 nm², with 178 atoms in the slab and its layer, 2×2 k-points and a cutoff of 540 eV", "whole_molecule": {"held_by": "no bond or hydrogen bond, going by distances", "shortest_distances_Å": {"its I to an inhibitor's H": 3.27}, "height_of_its_Hf_above_the_undisturbed_layer's_highest_heavy_atom_Å": 3.9, "bader_charge_of_the_bound_molecule_e": 0.01, "binding_energy_eV": {"r²SCAN+rVV10": -0.45, "rev-vdW-DF2": -0.38, "optB88-vdW": -0.58, "spread": "0.20 eV (44%)"}, "vibrations": "estimated", "desorption": {"log10_rate_constant_per_second": {"r²SCAN+rVV10": ["at once", "at once", "at once"], "rev-vdW-DF2": ["at once", "at once", "at once"], "optB88-vdW": [12.2, "at once", "at once"]}}}}, "HfO₂": {"cell": "1.19 nm², with 145 atoms in the slab and its layer, 1×1 k-points and a cutoff of 540 eV", "whole_molecule": {"held_by": "bonding of its Hf to an inhibitor's O", "shortest_distances_Å": {"its Hf to an inhibitor's O": 2.03}, "height_of_its_Hf_above_the_undisturbed_layer's_highest_heavy_atom_Å": 1.4, "bader_charge_of_the_bound_molecule_e": -0.05, "binding_energy_eV": {"r²SCAN+rVV10": -1.68, "rev-vdW-DF2": -1.45, "optB88-vdW": -1.67, "HSE06-D3(BJ)": -1.92, "ωB97M-V": -1.87, "spread": "0.47 eV (28%)"}, "vibrations": "estimated", "desorption": {"log10_prefactor_per_second_at_250_C": 19.2, "log10_rate_constant_per_second": {"r²SCAN+rVV10": [0.1, 3.7, 6.2], "rev-vdW-DF2": [2.8, 5.9, 8.1], "optB88-vdW": [0.2, 3.8, 6.3], "HSE06-D3(BJ)": [-2.9, 1.4, 4.2], "ωB97M-V": [-2.2, 1.9, 4.6], "spread": [5.7, 4.5, 3.9]}}}, "reactions": "The layer leaves no site for exchange of its I with the face's O–H. The clean face's reaction HfI₄ → HfI₃* + I* wasn't searched here. The products of an attack at the O that anchors the inhibitor, with a ligand going to the face's Hf didn't keep their bonds as DFT relaxed them."}}, "precursor_on_a_layer_with_one_molecule_missing": {"Cu(111)": {"cell": "1.48 nm², with 171 atoms in the slab and its layer, 2×2 k-points and a cutoff of 540 eV", "whole_molecule": {"held_by": "no bond or hydrogen bond, going by distances", "shortest_distances_Å": {"its I to an inhibitor's O": 3.2}, "height_of_its_Hf_above_the_undisturbed_layer's_highest_heavy_atom_Å": 2.4, "bader_charge_of_the_bound_molecule_e": 0.06, "binding_energy_eV": {"r²SCAN+rVV10": -0.73, "rev-vdW-DF2": -0.58, "optB88-vdW": -0.84, "spread": "0.26 eV (36%)"}, "vibrations": "estimated", "desorption": {"log10_prefactor_per_second_at_250_C": 17.8, "log10_rate_constant_per_second": {"r²SCAN+rVV10": [10.4, 11.9, 12.8], "rev-vdW-DF2": [12.2, "at once", "at once"], "optB88-vdW": [9.0, 10.7, 11.9], "spread": [3.2, null, null]}}}}}, "run_times": {"about": "Measured hours of all the calculations that this pair draws on, most of which other records share. A card is a GPU.", "programs": ["dft", "dft", "PET-MAD-S 1.6.0", "dft-python", "simple-dftd3 1.7"], "r²SCAN+rVV10": {"core_hours": 1077.27, "card_hours": 0.07}, "rev-vdW-DF2": {"core_hours": 240.41}, "optB88-vdW": {"core_hours": 215.27}, "HSE06-D3(BJ)": {"core_hours": 74.59, "card_hours": 0.23}, "ωB97M-V": {"core_hours": 223.71, "card_hours": 0.49}, "searches, and other runs": {"core_hours": 858.91, "card_hours": 0.32}}}